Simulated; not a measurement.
{"formula": "TlWAsO6", "space_group": "Ima2", "property": "relaxed structure and formation energy", "method": {"name": "r²SCAN", "program": "our DFT code", "known_error": "On oxides and halides in our tests, it missed measured formation enthalpies by 0.07 eV per atom and volumes by 1% on average. Its competing phases and elements may have used any of our builds. Put on one zero, their energies agreed within 0.13 meV per atom in nine of ten, but about one magnetic run in fifty ended in another state."}, "notes": ["A learned potential took the relaxation's first steps, and DFT finished it. No distortion of lower symmetry was looked for, except any that an order of spins or orbitals brings, so the crystal may be unstable against one.", "The values with spin–orbit coupling rest on a further run, with no atom moved. All the others leave it out. In our tests on six compounds, our DFT code and VASP differed by 0.01 eV per atom on average in the coupling's effect on the formation energy.", "The hull is built from a list of measured and predicted phases of these elements, in the same method. Most of those were relaxed by a learned potential and then loosely by DFT, which in a few left the potential's cell as it was.", "In our tests the cohesive energies of 22 transition metals missed by 0.4 eV per atom on average, and a compound carries its elements' errors in proportion.", "Without spin–orbit coupling, which lowers free atoms of Tl, Pb, Bi and Po, the cohesive energy is too high.", "A label such as O1 counts that element's sites, in the structure's order.", "Our list of phases has no other structure of this formula, so none was compared.", "The gap in r²SCAN is typically 20 to 30% too narrow, by our tests."], "values": {"formation_energy_eV_per_atom": -1.714, "energy_above_hull_meV_per_atom": 9, "cohesive_energy_eV_per_atom": 5.04, "band_gap_eV": 2.85, "gap_is_direct": false, "least_direct_gap_eV": 3.08, "density_g_per_cm3": 7.65, "volume_Å3_per_atom": 13.49, "magnetic_order": "none", "formation_energy_with_spin_orbit_eV_per_atom": -1.685, "band_gap_with_spin_orbit_eV": 2.84, "least_direct_gap_with_spin_orbit_eV": 3.04, "dimensions_of_bonding": 3, "is_polar": true, "nearest_neighbours_Å": {"W–O": 1.78, "As–O": 1.82, "Tl–O": 2.78}, "neighbours": {"Tl": "7 O at 2.78 to 3.21 Å [6 more O at 3.44 to 3.53 Å]", "W": "6 O (5 at 1.78 to 1.91 and 1 at 2.20 Å) [WO₆ octahedron, uneven bonds, angles 83 to 99°]", "As": "6 O (4 at 1.82 and 2 at 1.83 Å) [AsO₆ octahedron, angles 86 to 94°]", "O1": "2 As at 1.82 Å (138° apart) and 2 Tl at 2.86 and 3.21 Å", "O2": "2 W at 1.78 and 2.20 Å (135° apart) and 1 Tl at 3.12 Å", "O3": "1 As at 1.82 Å, 1 W at 1.88 Å (As–O–W 145°) and 1 Tl at 3.15 Å", "O4": "1 As at 1.83 Å, 1 W at 1.91 Å (As–O–W 137°) and 1 Tl at 2.78 Å"}, "shortest_distances_of_other_pairs_Å": {"W–W": 3.68, "Tl–W": 3.9}, "lowest_mixture_of_other_formulas": [{"formula": "TlAsO3", "space_group": "R-3", "share_of_atoms": 0.556, "formation_energy_eV_per_atom": -1.251, "structure_is_by_analogy": true}, {"formula": "WO3", "space_group": "Pbcn", "share_of_atoms": 0.444, "formation_energy_eV_per_atom": -2.313, "structure_is_from": "the Materials Project"}], "energy_above_that_mixture_meV_per_atom": 9}, "structure": {"cell": {"a": 6.784, "b": 9.746, "c": 7.344}, "sites": [["Tl", "4b", 0.25, 0.145, 0], ["W", "4b", 0.25, 0.7371, 0.2088], ["As", "4a", 0, 0, 0.4287], ["O", "4b", 0.25, 0.0667, 0.4248], ["O", "4b", 0.25, 0.6717, 0.435], ["O", "8c", 0.0537, 0.6248, 0.1068], ["O", "8c", 0.0537, 0.6271, 0.7525]], "relaxed_in": "r²SCAN", "before_relaxation": {"source": "a guess, made by putting other elements into another crystal's structure, and relaxing or resizing it with learned potentials", "space_group": "Ima2", "cell": {"a": 6.804, "b": 9.735, "c": 7.347}, "sites": [["Tl", "4b", 0.25, 0.1472, 0], ["W", "4b", 0.25, 0.7358, 0.2153], ["As", "4a", 0, 0, 0.4325], ["O", "4b", 0.25, 0.0674, 0.4293], ["O", "4b", 0.25, 0.6694, 0.4397], ["O", "8c", 0.0544, 0.6248, 0.1114], ["O", "8c", 0.0542, 0.6277, 0.757]]}}, "notes_on_the_results": {"notes": ["Through its 7 O, Tl shares edges with 2 W and 4 As, and corners with 2 Tl and 2 W. Through its 6 O, W shares edges with 2 Tl, and corners with 2 Tl, 2 W (W–O–W 135°) and 4 As. Through its 6 O, As shares edges with 4 Tl, and corners with 4 W and 2 As (As–O–As 138°).", "The formation energy is relative to hcp Tl, bcc W, black As (not its usual form) and O₂ molecules.", "The relaxed crystal is itself among the listed phases, one built by analogy with a form of TlWSbO₆.", "No moments survive from a start with parallel spins.", "The band gap is indirect, from the zone-boundary point k = (0, 1, 0) to Γ. The least direct gap lies at the zone-boundary point k = (0.5, 0.5, 0). Here k is in the reciprocal axes of the conventional cell."]}, "run_times": {"relaxation_and_ground_state": ["The learned potential PET-MAD, first guess at the structure, which DFT may not use (18 atoms): 10 s on 4 vCPUs (AMD EPYC).", "Our DFT code, r²SCAN single point, 2 runs (18 atoms): 13 s (3×3×3 k-mesh) and 32 s (45 k-points, spin-polarised) on 4 vCPUs (Intel Xeon).", "Our DFT code, r²SCAN relaxation (18 atoms, 45 k-points, 9 steps): 57 s on 4 vCPUs (Intel Xeon).", "Our DFT code, r²SCAN relaxation (18 atoms, 192 k-points, 2 steps): 13 s on 16 vCPUs (Intel Xeon).", "Our DFT code, r²SCAN single point with band energies (18 atoms, 45 k-points, bands at 51 k-points): 12 s on 16 vCPUs (Intel Xeon).", "Our DFT code, r²SCAN single point with band energies (18 atoms, 45 k-points, bands at 13 k-points): 24 s on 4 vCPUs (Intel Xeon).", "Our DFT code, r²SCAN+SOC single point with band energies (18 atoms, 3×3×3 k-mesh, bands at 10 k-points): 20 s on 16 vCPUs (Intel Xeon).", "Together these used 21 vCPU-minutes."]}}